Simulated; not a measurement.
{"formula": "YMnTe3", "space_group": "P2_1/m", "property": "phonon spectrum", "method": {"name": "harmonic phonons by finite displacements in r²SCAN+rVV10", "program": "The DFT code for the forces and phonopy 4.13 for the interpolation, with our own scripts for the force constants and sums", "known_error": "In our tests on crystals that r²SCAN makes magnetic metals, the highest optical frequency at Γ, without any longitudinal shift, was typically 4% from the measured one and at worst 19% (12 crystals), but it gave a stable ferromagnet (hcp Co) a large imaginary mode in two programs."}, "notes": ["The force constants are from frozen waves at 8 distinct wavevectors, on a superlattice that is at least 8 Å across.", "The electrons are smeared by 0.15 eV, which weakens any anomaly that comes from the Fermi surface.", "On a superlattice under 10 Å across the displacements may be off by 5% or more, since it has few of the long waves on which they rest.", "The sums over the modes are given whether or not the crystal survives to each temperature, and leave out anharmonicity, thermal expansion, the electrons' part and the spins' part.", "The k-points can move a metal's low modes far: in our tests a denser mesh raised one by half in one metal, and made a large imaginary one real in another.", "An instability that the Fermi surface causes between the calculated wavevectors could be missed, as could a weak one to a uniform strain.", "The Debye temperature is that of a Debye spectrum with the same mean frequency, and can lie far from the usual one, which rests on the sound waves.", "The dispersion's lines are in the reciprocal axes of the conventional cell, and run from Γ up to the wave that doubles the primitive cell. A point with * is interpolated, which is least sure for the lowest branches, and can make a real mode imaginary. On a superlattice under 10 Å across, a low mode with * can be off by half or more, as one was in our test of HfVGe.", "Wavevectors q are in the reciprocal axes of the conventional cell.", "The values leave out spin–orbit coupling.", "The remaining notes are on the crystal's structure and ground state.", "r²SCAN+rVV10 can give a metal moments that are too large, or that the real one lacks, and can choose the wrong order."], "structure": {"cell": {"a": 7.858, "b": 4.198, "c": 8.562, "beta": 94.03}, "sites": [["Y", "2e", 0.1231, 0.25, 0.2852], ["Mn", "2e", 0.6466, 0.25, 0.1626], ["Te", "2e", 0.1214, 0.25, 0.9012], ["Te", "2e", 0.5982, 0.25, 0.8352], ["Te", "2e", 0.7764, 0.25, 0.4635]], "relaxed_in": "r²SCAN+rVV10", "starting_structure": "a calculated one from the Alexandria database"}, "values": {"has_imaginary_modes": false, "highest_frequency_cm-1": 205, "optical_frequencies_at_gamma_cm-1": [59, 61, 63, 65, 66, 76, 78, 82, 84, 85, 90, 98, 107, 115, 124, 124, 131, 132, 135, 144, 146, 150, 155, 161, 166, 194, 201], "frequencies_at_zone_boundary_cm-1": {"q = (1/2, 0, 0)": [30, 34, 46, 47, 52, 68, 69, 73, 74, 76, 77, 86, 86, 91, 96, 96, 114, 123, 129, 130, 136, 140, 141, 142, 147, 158, 165, 167, 197, 198], "q = (0, 0, 1/2)": [30, 34, 39, 40, 64, 67, 70, 70, 77, 79, 81, 84, 87, 90, 93, 101, 113, 121, 121, 125, 130, 135, 142, 145, 146, 159, 161, 166, 198, 204], "q = (1/2, 0, 1/2)": [34, 45, 51, 55, 59, 60, 63, 68, 69, 70, 81, 90, 91, 98, 101, 102, 109, 117, 120, 129, 134, 139, 140, 142, 156, 158, 161, 162, 197, 205], "q = (0, 1/2, 1/2)": [51, 51, 66, 66, 71, 71, 78, 78, 82, 82, 90, 90, 95, 95, 105, 105, 110, 110, 119, 119, 138, 138, 149, 149, 157, 157, 166, 166, 198, 198], "q = (1/2, 1/2, 1/2)": [52, 52, 65, 65, 76, 76, 78, 78, 79, 79, 93, 93, 101, 101, 104, 104, 111, 111, 123, 123, 139, 139, 144, 144, 155, 155, 161, 161, 198, 198], "q = (1/2, 1/2, 0)": [54, 54, 66, 66, 75, 75, 77, 77, 83, 83, 90, 90, 99, 99, 103, 103, 110, 110, 127, 127, 140, 140, 145, 145, 155, 155, 159, 159, 195, 195], "q = (0, 1/2, 0)": [54, 54, 67, 67, 71, 71, 80, 80, 81, 81, 82, 82, 100, 100, 104, 104, 111, 111, 122, 122, 139, 139, 149, 149, 158, 158, 163, 163, 196, 196]}, "dispersion_cm-1": {"(ζ, 0, 0)": {"ζ = 0": [0, 0, 0, 59, 61, 63, 65, 66, 76, 78, 82, 84, 85, 90, 98, 107, 115, 124, 124, 131, 132, 135, 144, 146, 150, 155, 161, 166, 194, 201], "ζ = 1/4*": [19, 21, 32, 54, 60, 61, 66, 69, 75, 77, 78, 86, 89, 93, 95, 101, 115, 121, 127, 133, 135, 135, 143, 145, 148, 158, 161, 168, 195, 200], "ζ = 1/2": [30, 34, 46, 47, 52, 68, 69, 73, 74, 76, 77, 86, 86, 91, 96, 96, 114, 123, 129, 130, 136, 140, 141, 142, 147, 158, 165, 167, 197, 198]}, "(0, ζ, 0)": {"ζ = 0": [0, 0, 0, 59, 61, 63, 65, 66, 76, 78, 82, 84, 85, 90, 98, 107, 115, 124, 124, 131, 132, 135, 144, 146, 150, 155, 161, 166, 194, 201], "ζ = 1/4*": [36, 43, 58, 62, 64, 70, 73, 74, 75, 81, 84, 85, 90, 98, 99, 107, 114, 116, 120, 124, 143, 145, 149, 151, 152, 153, 156, 157, 194, 199], "ζ = 1/2": [54, 54, 67, 67, 71, 71, 80, 80, 81, 81, 82, 82, 100, 100, 104, 104, 111, 111, 122, 122, 139, 139, 149, 149, 158, 158, 163, 163, 196, 196]}, "(0, 0, ζ)": {"ζ = 0": [0, 0, 0, 59, 61, 63, 65, 66, 76, 78, 82, 84, 85, 90, 98, 107, 115, 124, 124, 131, 132, 135, 144, 146, 150, 155, 161, 166, 194, 201], "ζ = 1/4*": [17, 19, 39, 51, 53, 65, 68, 69, 76, 77, 84, 86, 88, 90, 96, 106, 112, 121, 124, 130, 131, 133, 143, 145, 148, 158, 160, 166, 196, 202], "ζ = 1/2": [30, 34, 39, 40, 64, 67, 70, 70, 77, 79, 81, 84, 87, 90, 93, 101, 113, 121, 121, 125, 130, 135, 142, 145, 146, 159, 161, 166, 198, 204]}}, "density_of_states": {"bin_width_cm-1": 20, "percent_of_modes": [0, 3, 8, 18, 18, 14, 8, 20, 3, 5, 1]}, "mean_frequency_cm-1": 109, "mean_frequency_by_element_cm-1": {"Y": 119, "Mn": 145, "Te": 94}, "debye_temperature_of_the_mean_frequency_K": 209, "widest_gap_cm-1": 26, "branch_groups": [{"branches": 28, "range_cm-1": [0, 168], "kinetic_energy_percent": {"Te": 63, "Y": 21, "Mn": 16}}, {"branches": 2, "range_cm-1": [194, 205], "kinetic_energy_percent": {"Mn": 75, "Te": 24}}], "zero_point_energy_meV_per_atom": 20.3, "vibrational_free_energy_meV_per_atom": {"50 K": 19, "100 K": 12, "200 K": -15, "298 K": -55, "600 K": -221, "1000 K": -500}, "vibrational_entropy_J_per_K_mol_atoms": {"50 K": 7.0, "100 K": 18.5, "200 K": 33.8, "298 K": 43.4, "600 K": 60.6, "1000 K": 73.3}, "isochoric_heat_capacity_J_per_K_mol_atoms": {"50 K": 12.3, "100 K": 20.1, "200 K": 23.5, "298 K": 24.3, "600 K": 24.8, "1000 K": 24.9}, "isochoric_specific_heat_at_298_K_J_per_g_K": 0.231, "mean_on_site_force_constant_N_per_m": {"Y": 81, "Mn": 75, "Te": 75}, "rms_displacement_along_one_axis_at_298_K_Å": {"Y": 0.101, "Mn": 0.107, "Te": 0.105}, "rms_displacement_along_one_axis_at_0_K_Å": {"Y": 0.043, "Mn": 0.05, "Te": 0.041}, "rms_displacement_by_axis_at_298_K_Å": {"Y": {"a": 0.114, "b": 0.091, "c": 0.099}, "Mn": {"a": 0.109, "b": 0.108, "c": 0.104}, "Te": {"a": 0.113, "b": 0.102, "c": 0.1}}}, "ground_state": {"method": "r²SCAN+rVV10", "program": "dft", "energy_above_hull_meV_per_atom": 76, "magnetic_order": "ferromagnetic"}, "notes_on_the_results": {"notes": ["The zone's boundary is listed only where a wave doubles the cell. The softest mode there has 76% of its kinetic energy on Te and 16% on Y, and moves the atoms mostly along c. Te moves furthest.", "The forces are those of its calculated ferromagnetic order at 0 K."]}, "run_times": {"this_property": ["r²SCAN+rVV10 single point, 83 runs (spin-polarised): from 26 s (10 atoms, 256 k-points) to 3.6 min (20 atoms, 128 k-points) on 16 vCPUs, summing to 2.8 h.", "phonopy, phonon spectrum and thermal properties from given force constants (10 atoms): 1 s on 4 vCPUs (Intel Xeon).", "phonopy, phonon density of states from given force constants (10 atoms): 2 s on 4 vCPUs (Intel Xeon).", "phonopy, phonon dispersion from given force constants (10 atoms): 1 s on 4 vCPUs (Intel Xeon).", "Together these used 45 vCPU-hours."]}}